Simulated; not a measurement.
{"series": "H beside an impurity on one Ga site of GaN (at Ga116) in a stack of SiO₂ on the polar faces of GaN, by the impurity", "what_changes": "the impurity", "about": "These values are gathered from the members' own records, and the series may have further members that aren't given here. A pair of members is compared in the methods that have both. The methods disagree on it if two put it in opposite orders, each by more than any stated margin, and it's otherwise too close to tell if one is within that margin. Signs are counted likewise. A percentage is null where the mean size is within the margin. Agreement between methods doesn't show that they're right.", "quantities": [{"quantity": "the binding energy against the free atoms or radicals, in eV, with the Fermi level at mid-gap in GaN", "methods_and_checks": ["Plane-wave PAW DFT, with waves that fade out about a cutoff of 510 eV and end at 561, the one k-point (¼, ¼, ¼) and 0.01 eV of Gaussian smearing. The meta-GGA r²SCAN and the screened hybrid HSE06 each relaxed all the atoms, at a fixed lattice. The learned potential PET-MAD proposed the forms. Each defect is in its lowest held charge, and a group such as OH is whole unless a note says otherwise. A layer's band edges are calculated apart, in the same functional on a k-mesh, and lined up by the potential at its inner atoms. They are the bulk material's, and lack a thin layer's confinement, though a monolayer's are those of the lone sheet. A crystal's have r²SCAN's shift from spin–orbit coupling, which nothing else has, and a glass's lie in the tails of its bands. Against 10 measured activation energies of H₂'s reaction with dangling bonds and of the H's loss, with zero-point terms, HSE06 was 0.35 eV off on average (16% of their size). That missed our marks, but beat predicting no change between like cases. The others' mean misses were: HISS 0.36 eV (17%), r²SCAN 0.39 eV (18%). At the Si and Ge of a channel, its barriers counted from H₂ in the gas were on average 0.33 eV too low (21%), and its energies to free an H atom 0.48 eV too high (18%). Some of the measured barriers count from H₂ dissolved in the oxide, which could move that first error by 0.1 eV (6%) either way. Those are all in Si, SiGe, SiC or SiO₂, and no other material's, passivant's or step's energy was checked. r²SCAN's anharmonic X–H stretches were on average 2.6% from 12 measured ones, some of them on free surfaces. That failed our check, as it did no better between like cases than predicting no change. Against 10 measured levels of dangling bonds at Si and SiC under SiO₂, HSE06 was 0.58 eV off on average (28% of the gap). That failed our check, as it did no better between like cases than predicting no change. On Si its +1/0 levels were on average 0.31 eV too low (28%), and its 0/−1 levels 0.13 eV too high (12%). On SiC those of a C adatom over a second-layer C, which may not be the measured centre, were 2.01 eV too high (62%). On the hollow site, which was tried afterwards, its +1/0 level was 0.43 eV too low (13%), and its 0/−1 level 0.92 eV too high (28%). Against 46 measured levels of main-group defects in bulk crystals, placed in the middle of such stacks' channels, HSE06 gave a value for 43, and was 0.13 eV off on average (7% of the gap). That missed our marks, but beat predicting no change between like cases. Against 24 measured levels of transition metals placed likewise, HSE06 was 0.18 eV off on average (13% of the gap). That passed our check. Against 9 measured levels in insulators, which are less surely assigned, HSE06 gave a value for 7, and was 0.54 eV off on average (8% of the insulator's calculated gap), mostly too low. That missed our marks, but beat predicting no change between like cases. Against 36 measured valence offsets at insulators, HSE06 was 0.73 eV off on average (36% of their size), mostly too low. That missed our marks, but beat predicting no change between like cases. HSE06's isotropic hyperfine couplings were a median of 22% from 9 measured ones. That missed our marks, but beat predicting no change between like cases. For SiO₂ on the polar faces of GaN, the HSE06 barrier for holes from GaN into amorphous SiO₂, at its (0001) face, is 1.16 eV (53%) under the median of 4 laboratories' measurements, which span 1.4 eV. For SiO₂ on the polar faces of GaN, the HSE06 barrier for holes from GaN into amorphous SiO₂, at its (000-1) face, is 1.60 eV (60%) under the median of 2 laboratories' measurements, which span 1.1 eV. For SiO₂ on the polar faces of GaN, the HSE06 barrier for electrons from GaN into amorphous SiO₂, at its (0001) face, is 0.31 eV (11%) over one laboratory's measurement. For SiO₂ on the polar faces of GaN, the HSE06 barrier for electrons from GaN into amorphous SiO₂, at its (000-1) face, is 1.10 eV (52%) over one laboratory's measurement."], "members": [{"member": "C", "note": "At mid-gap HSE06 has the charge +1 when bare, and +2 with the passivant. In HSE06's charge +2 and +1 the passivant isn't bonded to C267, as it is in the rest. A level between the two sorts moves the passivant, which may have a barrier.", "HSE06": 3.15, "HISS": 3.17, "r²SCAN": 3.0}, {"member": "Ca", "note": "At mid-gap HSE06 has the charge −1 when bare, and 0 with the passivant.", "HSE06": 3.53, "HISS": 3.51, "r²SCAN": 3.44}, {"member": "Fe", "HSE06": 2.49, "HISS": 2.77, "r²SCAN": 2.33}, {"member": "Ge", "note": "At mid-gap HSE06 has the charge +1 when bare, and +2 with the passivant.", "HSE06": 1.56, "HISS": 1.53, "r²SCAN": 1.43}, {"member": "Mg", "note": "At mid-gap HSE06 has the charge −1 when bare, and 0 with the passivant. With the passivant: In charge 0 the atoms ended in different forms in HSE06 and r²SCAN, so part of their difference is one of structure.", "HSE06": 2.42, "HISS": 2.46, "r²SCAN": 2.24}, {"member": "Si", "note": "At mid-gap HSE06 has the charge +1 when bare, and +2 with the passivant.", "HSE06": 1.67, "HISS": 1.62, "r²SCAN": 1.53}, {"member": "Zn", "note": "At mid-gap HSE06 has the charge −1 when bare, and 0 with the passivant.", "HSE06": 2.79, "HISS": 2.82, "r²SCAN": 2.68}], "agreement": {"margin": 0.05, "all methods": {"on_each_member's_sign": {"agree": 7, "disagree": 0}, "on_each_pair's_order": {"agree": 20, "disagree": 0, "too_close_to_tell": 1}}, "HISS against HSE06": {"on_each_member's_sign": {"agree": 7, "disagree": 0}, "on_each_pair's_order": {"agree": 20, "disagree": 0, "too_close_to_tell": 1}, "mean_difference": 0.0386, "mean_absolute_difference_as_percent_of_the_mean_size": 2.7, "mean_absolute_difference_in_changes_between_members_as_percent_of_their_mean_size": 12.8}, "r²SCAN against HSE06": {"on_each_member's_sign": {"agree": 7, "disagree": 0}, "on_each_pair's_order": {"agree": 21, "disagree": 0}, "mean_difference": -0.137, "mean_absolute_difference_as_percent_of_the_mean_size": 5.5, "mean_absolute_difference_in_changes_between_members_as_percent_of_their_mean_size": 4.2}}}, {"quantity": "the energy that passivation takes up, in eV, with atoms exchanged with their elements and the Fermi level at mid-gap in GaN", "methods_and_checks": ["Plane-wave PAW DFT, with waves that fade out about a cutoff of 510 eV and end at 561, the one k-point (¼, ¼, ¼) and 0.01 eV of Gaussian smearing. The meta-GGA r²SCAN and the screened hybrid HSE06 each relaxed all the atoms, at a fixed lattice. The learned potential PET-MAD proposed the forms. Each defect is in its lowest held charge, and a group such as OH is whole unless a note says otherwise. A layer's band edges are calculated apart, in the same functional on a k-mesh, and lined up by the potential at its inner atoms. They are the bulk material's, and lack a thin layer's confinement, though a monolayer's are those of the lone sheet. A crystal's have r²SCAN's shift from spin–orbit coupling, which nothing else has, and a glass's lie in the tails of its bands. Against 10 measured activation energies of H₂'s reaction with dangling bonds and of the H's loss, with zero-point terms, HSE06 was 0.35 eV off on average (16% of their size). That missed our marks, but beat predicting no change between like cases. The others' mean misses were: HISS 0.36 eV (17%), r²SCAN 0.39 eV (18%). At the Si and Ge of a channel, its barriers counted from H₂ in the gas were on average 0.33 eV too low (21%), and its energies to free an H atom 0.48 eV too high (18%). Some of the measured barriers count from H₂ dissolved in the oxide, which could move that first error by 0.1 eV (6%) either way. Those are all in Si, SiGe, SiC or SiO₂, and no other material's, passivant's or step's energy was checked. r²SCAN's anharmonic X–H stretches were on average 2.6% from 12 measured ones, some of them on free surfaces. That failed our check, as it did no better between like cases than predicting no change. Against 10 measured levels of dangling bonds at Si and SiC under SiO₂, HSE06 was 0.58 eV off on average (28% of the gap). That failed our check, as it did no better between like cases than predicting no change. On Si its +1/0 levels were on average 0.31 eV too low (28%), and its 0/−1 levels 0.13 eV too high (12%). On SiC those of a C adatom over a second-layer C, which may not be the measured centre, were 2.01 eV too high (62%). On the hollow site, which was tried afterwards, its +1/0 level was 0.43 eV too low (13%), and its 0/−1 level 0.92 eV too high (28%). Against 46 measured levels of main-group defects in bulk crystals, placed in the middle of such stacks' channels, HSE06 gave a value for 43, and was 0.13 eV off on average (7% of the gap). That missed our marks, but beat predicting no change between like cases. Against 24 measured levels of transition metals placed likewise, HSE06 was 0.18 eV off on average (13% of the gap). That passed our check. Against 9 measured levels in insulators, which are less surely assigned, HSE06 gave a value for 7, and was 0.54 eV off on average (8% of the insulator's calculated gap), mostly too low. That missed our marks, but beat predicting no change between like cases. Against 36 measured valence offsets at insulators, HSE06 was 0.73 eV off on average (36% of their size), mostly too low. That missed our marks, but beat predicting no change between like cases. HSE06's isotropic hyperfine couplings were a median of 22% from 9 measured ones. That missed our marks, but beat predicting no change between like cases. For SiO₂ on the polar faces of GaN, the HSE06 barrier for holes from GaN into amorphous SiO₂, at its (0001) face, is 1.16 eV (53%) under the median of 4 laboratories' measurements, which span 1.4 eV. For SiO₂ on the polar faces of GaN, the HSE06 barrier for holes from GaN into amorphous SiO₂, at its (000-1) face, is 1.60 eV (60%) under the median of 2 laboratories' measurements, which span 1.1 eV. For SiO₂ on the polar faces of GaN, the HSE06 barrier for electrons from GaN into amorphous SiO₂, at its (0001) face, is 0.31 eV (11%) over one laboratory's measurement. For SiO₂ on the polar faces of GaN, the HSE06 barrier for electrons from GaN into amorphous SiO₂, at its (000-1) face, is 1.10 eV (52%) over one laboratory's measurement."], "members": [{"member": "C", "note": "At mid-gap HSE06 has the charge +1 when bare, and +2 with the passivant. In HSE06's charge +2 and +1 the passivant isn't bonded to C267, as it is in the rest. A level between the two sorts moves the passivant, which may have a barrier.", "HSE06": -0.89, "HISS": -0.91, "r²SCAN": -0.66}, {"member": "Ca", "note": "At mid-gap HSE06 has the charge −1 when bare, and 0 with the passivant.", "HSE06": -1.27, "HISS": -1.25, "r²SCAN": -1.1}, {"member": "Fe", "HSE06": -0.22, "HISS": -0.5, "r²SCAN": 0.01}, {"member": "Ge", "note": "At mid-gap HSE06 has the charge +1 when bare, and +2 with the passivant.", "HSE06": 0.7, "HISS": 0.74, "r²SCAN": 0.91}, {"member": "Mg", "note": "At mid-gap HSE06 has the charge −1 when bare, and 0 with the passivant. With the passivant: In charge 0 the atoms ended in different forms in HSE06 and r²SCAN, so part of their difference is one of structure.", "HSE06": -0.16, "HISS": -0.2, "r²SCAN": 0.09}, {"member": "Si", "note": "At mid-gap HSE06 has the charge +1 when bare, and +2 with the passivant.", "HSE06": 0.6, "HISS": 0.64, "r²SCAN": 0.81}, {"member": "Zn", "note": "At mid-gap HSE06 has the charge −1 when bare, and 0 with the passivant.", "HSE06": -0.53, "HISS": -0.56, "r²SCAN": -0.35}], "agreement": {"margin": 0.05, "all methods": {"on_each_member's_sign": {"agree": 5, "disagree": 1, "too_close_to_tell": 1}, "on_each_pair's_order": {"agree": 21, "disagree": 0}}, "HISS against HSE06": {"on_each_member's_sign": {"agree": 7, "disagree": 0}, "on_each_pair's_order": {"agree": 21, "disagree": 0}, "mean_difference": -0.0386, "mean_absolute_difference_as_percent_of_the_mean_size": 10.8, "mean_absolute_difference_in_changes_between_members_as_percent_of_their_mean_size": 12.6}, "r²SCAN against HSE06": {"on_each_member's_sign": {"agree": 5, "disagree": 1, "too_close_to_tell": 1}, "on_each_pair's_order": {"agree": 21, "disagree": 0}, "mean_difference": 0.211, "mean_absolute_difference_as_percent_of_the_mean_size": 33.9, "mean_absolute_difference_in_changes_between_members_as_percent_of_their_mean_size": 3.9}}}, {"quantity": "the level +2/+1 with the passivant, in eV over the valence edge of GaN", "methods_and_checks": ["Plane-wave PAW DFT, with waves that fade out about a cutoff of 510 eV and end at 561, the one k-point (¼, ¼, ¼) and 0.01 eV of Gaussian smearing. The meta-GGA r²SCAN and the screened hybrid HSE06 each relaxed all the atoms, at a fixed lattice. The learned potential PET-MAD proposed the forms. Each defect is in its lowest held charge, and a group such as OH is whole unless a note says otherwise. A layer's band edges are calculated apart, in the same functional on a k-mesh, and lined up by the potential at its inner atoms. They are the bulk material's, and lack a thin layer's confinement, though a monolayer's are those of the lone sheet. A crystal's have r²SCAN's shift from spin–orbit coupling, which nothing else has, and a glass's lie in the tails of its bands. Against 10 measured activation energies of H₂'s reaction with dangling bonds and of the H's loss, with zero-point terms, HSE06 was 0.35 eV off on average (16% of their size). That missed our marks, but beat predicting no change between like cases. The others' mean misses were: HISS 0.36 eV (17%), r²SCAN 0.39 eV (18%). At the Si and Ge of a channel, its barriers counted from H₂ in the gas were on average 0.33 eV too low (21%), and its energies to free an H atom 0.48 eV too high (18%). Some of the measured barriers count from H₂ dissolved in the oxide, which could move that first error by 0.1 eV (6%) either way. Those are all in Si, SiGe, SiC or SiO₂, and no other material's, passivant's or step's energy was checked. r²SCAN's anharmonic X–H stretches were on average 2.6% from 12 measured ones, some of them on free surfaces. That failed our check, as it did no better between like cases than predicting no change. Against 10 measured levels of dangling bonds at Si and SiC under SiO₂, HSE06 was 0.58 eV off on average (28% of the gap). That failed our check, as it did no better between like cases than predicting no change. On Si its +1/0 levels were on average 0.31 eV too low (28%), and its 0/−1 levels 0.13 eV too high (12%). On SiC those of a C adatom over a second-layer C, which may not be the measured centre, were 2.01 eV too high (62%). On the hollow site, which was tried afterwards, its +1/0 level was 0.43 eV too low (13%), and its 0/−1 level 0.92 eV too high (28%). Against 46 measured levels of main-group defects in bulk crystals, placed in the middle of such stacks' channels, HSE06 gave a value for 43, and was 0.13 eV off on average (7% of the gap). That missed our marks, but beat predicting no change between like cases. Against 24 measured levels of transition metals placed likewise, HSE06 was 0.18 eV off on average (13% of the gap). That passed our check. Against 9 measured levels in insulators, which are less surely assigned, HSE06 gave a value for 7, and was 0.54 eV off on average (8% of the insulator's calculated gap), mostly too low. That missed our marks, but beat predicting no change between like cases. Against 36 measured valence offsets at insulators, HSE06 was 0.73 eV off on average (36% of their size), mostly too low. That missed our marks, but beat predicting no change between like cases. HSE06's isotropic hyperfine couplings were a median of 22% from 9 measured ones. That missed our marks, but beat predicting no change between like cases. For SiO₂ on the polar faces of GaN, the HSE06 barrier for holes from GaN into amorphous SiO₂, at its (0001) face, is 1.16 eV (53%) under the median of 4 laboratories' measurements, which span 1.4 eV. For SiO₂ on the polar faces of GaN, the HSE06 barrier for holes from GaN into amorphous SiO₂, at its (000-1) face, is 1.60 eV (60%) under the median of 2 laboratories' measurements, which span 1.1 eV. For SiO₂ on the polar faces of GaN, the HSE06 barrier for electrons from GaN into amorphous SiO₂, at its (0001) face, is 0.31 eV (11%) over one laboratory's measurement. For SiO₂ on the polar faces of GaN, the HSE06 barrier for electrons from GaN into amorphous SiO₂, at its (000-1) face, is 1.10 eV (52%) over one laboratory's measurement."], "members": [{"member": "C", "note": "In HSE06 these two charges are never the lowest together. In HSE06's charge +2 and +1 the passivant isn't bonded to C267, as it is in the rest. A level between the two sorts moves the passivant, which may have a barrier.", "HSE06": 2.12, "HISS": 2.45, "TASK": 1.74, "r²SCAN": 1.52}, {"member": "Ge", "HSE06": 2.44, "HISS": 2.88, "TASK": 1.82, "r²SCAN": 1.75}, {"member": "Si", "HSE06": 2.31, "HISS": 2.73, "TASK": 1.84, "r²SCAN": 1.57}], "agreement": {"margin": 0.05, "HISS against HSE06": {"on_each_member's_sign": {"agree": 3, "disagree": 0}, "on_each_pair's_order": {"agree": 3, "disagree": 0}, "mean_difference": 0.397, "mean_absolute_difference_as_percent_of_the_mean_size": 17.3, "mean_absolute_difference_in_changes_between_members_as_percent_of_their_mean_size": 34.4}, "TASK against HSE06": {"on_each_member's_sign": {"agree": 3, "disagree": 0}, "on_each_pair's_order": {"agree": 2, "disagree": 0, "too_close_to_tell": 1}, "mean_difference": -0.49, "mean_absolute_difference_as_percent_of_the_mean_size": 21.4, "mean_absolute_difference_in_changes_between_members_as_percent_of_their_mean_size": 75.0}, "r²SCAN against HSE06": {"on_each_member's_sign": {"agree": 3, "disagree": 0}, "on_each_pair's_order": {"agree": 2, "disagree": 0, "too_close_to_tell": 1}, "mean_difference": -0.677, "mean_absolute_difference_as_percent_of_the_mean_size": 29.5, "mean_absolute_difference_in_changes_between_members_as_percent_of_their_mean_size": 43.7}}}, {"quantity": "the level +1/0 with the passivant, in eV over the valence edge of GaN", "methods_and_checks": ["Plane-wave PAW DFT, with waves that fade out about a cutoff of 510 eV and end at 561, the one k-point (¼, ¼, ¼) and 0.01 eV of Gaussian smearing. The meta-GGA r²SCAN and the screened hybrid HSE06 each relaxed all the atoms, at a fixed lattice. The learned potential PET-MAD proposed the forms. Each defect is in its lowest held charge, and a group such as OH is whole unless a note says otherwise. A layer's band edges are calculated apart, in the same functional on a k-mesh, and lined up by the potential at its inner atoms. They are the bulk material's, and lack a thin layer's confinement, though a monolayer's are those of the lone sheet. A crystal's have r²SCAN's shift from spin–orbit coupling, which nothing else has, and a glass's lie in the tails of its bands. Against 10 measured activation energies of H₂'s reaction with dangling bonds and of the H's loss, with zero-point terms, HSE06 was 0.35 eV off on average (16% of their size). That missed our marks, but beat predicting no change between like cases. The others' mean misses were: HISS 0.36 eV (17%), r²SCAN 0.39 eV (18%). At the Si and Ge of a channel, its barriers counted from H₂ in the gas were on average 0.33 eV too low (21%), and its energies to free an H atom 0.48 eV too high (18%). Some of the measured barriers count from H₂ dissolved in the oxide, which could move that first error by 0.1 eV (6%) either way. Those are all in Si, SiGe, SiC or SiO₂, and no other material's, passivant's or step's energy was checked. r²SCAN's anharmonic X–H stretches were on average 2.6% from 12 measured ones, some of them on free surfaces. That failed our check, as it did no better between like cases than predicting no change. Against 10 measured levels of dangling bonds at Si and SiC under SiO₂, HSE06 was 0.58 eV off on average (28% of the gap). That failed our check, as it did no better between like cases than predicting no change. On Si its +1/0 levels were on average 0.31 eV too low (28%), and its 0/−1 levels 0.13 eV too high (12%). On SiC those of a C adatom over a second-layer C, which may not be the measured centre, were 2.01 eV too high (62%). On the hollow site, which was tried afterwards, its +1/0 level was 0.43 eV too low (13%), and its 0/−1 level 0.92 eV too high (28%). Against 46 measured levels of main-group defects in bulk crystals, placed in the middle of such stacks' channels, HSE06 gave a value for 43, and was 0.13 eV off on average (7% of the gap). That missed our marks, but beat predicting no change between like cases. Against 24 measured levels of transition metals placed likewise, HSE06 was 0.18 eV off on average (13% of the gap). That passed our check. Against 9 measured levels in insulators, which are less surely assigned, HSE06 gave a value for 7, and was 0.54 eV off on average (8% of the insulator's calculated gap), mostly too low. That missed our marks, but beat predicting no change between like cases. Against 36 measured valence offsets at insulators, HSE06 was 0.73 eV off on average (36% of their size), mostly too low. That missed our marks, but beat predicting no change between like cases. HSE06's isotropic hyperfine couplings were a median of 22% from 9 measured ones. That missed our marks, but beat predicting no change between like cases. For SiO₂ on the polar faces of GaN, the HSE06 barrier for holes from GaN into amorphous SiO₂, at its (0001) face, is 1.16 eV (53%) under the median of 4 laboratories' measurements, which span 1.4 eV. For SiO₂ on the polar faces of GaN, the HSE06 barrier for holes from GaN into amorphous SiO₂, at its (000-1) face, is 1.60 eV (60%) under the median of 2 laboratories' measurements, which span 1.1 eV. For SiO₂ on the polar faces of GaN, the HSE06 barrier for electrons from GaN into amorphous SiO₂, at its (0001) face, is 0.31 eV (11%) over one laboratory's measurement. For SiO₂ on the polar faces of GaN, the HSE06 barrier for electrons from GaN into amorphous SiO₂, at its (000-1) face, is 1.10 eV (52%) over one laboratory's measurement."], "members": [{"member": "C", "note": "In HSE06 these two charges are never the lowest together. In HSE06's charge +2 and +1 the passivant isn't bonded to C267, as it is in the rest. A level between the two sorts moves the passivant, which may have a barrier.", "HSE06": 1.58, "HISS": 2.01, "TASK": 1.09, "r²SCAN": 1.03}, {"member": "Fe", "HSE06": 1.1, "HISS": 1.22, "TASK": 1.18, "r²SCAN": 0.74}, {"member": "Ge", "HSE06": 3.25, "HISS": 3.82, "TASK": 3.0, "r²SCAN": 2.64}, {"member": "Si", "HSE06": 2.65, "HISS": 3.16, "TASK": 2.36, "r²SCAN": 2.09}], "agreement": {"margin": 0.05, "HISS against HSE06": {"on_each_member's_sign": {"agree": 4, "disagree": 0}, "on_each_pair's_order": {"agree": 6, "disagree": 0}, "mean_difference": 0.407, "mean_absolute_difference_as_percent_of_the_mean_size": 19.0, "mean_absolute_difference_in_changes_between_members_as_percent_of_their_mean_size": 19.0}, "TASK against HSE06": {"on_each_member's_sign": {"agree": 4, "disagree": 0}, "on_each_pair's_order": {"agree": 5, "disagree": 1}, "mean_difference": -0.238, "mean_absolute_difference_as_percent_of_the_mean_size": 12.9, "mean_absolute_difference_in_changes_between_members_as_percent_of_their_mean_size": 23.3}, "r²SCAN against HSE06": {"on_each_member's_sign": {"agree": 4, "disagree": 0}, "on_each_pair's_order": {"agree": 6, "disagree": 0}, "mean_difference": -0.52, "mean_absolute_difference_as_percent_of_the_mean_size": 24.2, "mean_absolute_difference_in_changes_between_members_as_percent_of_their_mean_size": 10.1}}}]}